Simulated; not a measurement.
{"formula": "CuGaO2", "space_group": "Pna2_1", "property": "Raman spectrum", "method": {"name": "harmonic modes at Γ, from force constants, Born charges and Raman tensors by perturbation theory in r²SCAN, with Placzek's formula for a powder's areas at 532 nm and 300 K, off resonance", "program": "The DFT code, with our own scripts for the modes, their symmetries and their areas", "known_error": "In our tests on 40 insulators, half of 110 measured Raman lines were met within 1.4%, and nine in ten within 7%."}, "notes": ["Strongest means of largest area. Widths aren't calculated, and a narrow line may stand taller.", "Only a few kinds of bond are examined in naming a mode's motion, so it may also stretch others.", "Copper's filled 3d levels lie too high in r²SCAN, which often makes the gap far too narrow, so the electrons' response may be several times too large.", "Stability away from Γ wasn't calculated.", "The remaining notes are on the crystal's structure and ground state.", "r²SCAN binds monovalent Cu in oxides too weakly against divalent Cu and the metal, by about 0.1 eV for each Cu atom in our test against measurement. So it makes Cu₂O unstable against CuO and Cu, though the real one is stable.", "r²SCAN puts Cu's and Ag's filled d levels too high, so such a compound's gap is typically 0.8 to 1.5 eV too narrow, and can close."], "caution": "Some of these results are doubtful; see the notes after them.", "values": {"lines_allowed_by_symmetry": 45, "strongest_line_cm-1": null, "strongest_line_percent_of_area": null, "strongest_line_efficiency_1e-9_per_cm_per_sr": null, "total_efficiency_1e-9_per_cm_per_sr": null, "lines": [{"frequency_cm-1": 46, "symmetry": "A2", "area_percent_of_strongest": null, "kinetic_energy_and_motion": "Cu 86%"}, {"frequency_cm-1": 52, "symmetry": "B2", "area_percent_of_strongest": null, "kinetic_energy_and_motion": "Cu 92%"}, {"frequency_cm-1": 54, "symmetry": "B1", "area_percent_of_strongest": null, "kinetic_energy_and_motion": "Cu 83%"}, {"frequency_cm-1": 55, "symmetry": "A1", "area_percent_of_strongest": null, "kinetic_energy_and_motion": "Cu 71%, Ga 19%"}, {"frequency_cm-1": 64, "symmetry": "A1", "area_percent_of_strongest": null, "kinetic_energy_and_motion": "Cu 84%"}, {"frequency_cm-1": 68, "symmetry": "B1", "area_percent_of_strongest": null, "kinetic_energy_and_motion": "Cu 66%, Ga 21%"}, {"frequency_cm-1": 69, "symmetry": "A2", "area_percent_of_strongest": null, "kinetic_energy_and_motion": "Cu 59%, Ga 29%"}, {"frequency_cm-1": 85, "symmetry": "B2", "area_percent_of_strongest": null, "kinetic_energy_and_motion": "Cu 98%"}, {"frequency_cm-1": 86, "symmetry": "A2", "area_percent_of_strongest": null, "kinetic_energy_and_motion": "Cu 81%"}, {"frequency_cm-1": 93, "symmetry": "A1", "area_percent_of_strongest": null, "kinetic_energy_and_motion": "Ga 53%, Cu 33%"}, {"frequency_cm-1": 108, "symmetry": "B1", "area_percent_of_strongest": null, "kinetic_energy_and_motion": "Cu 60%, Ga 27%"}, {"frequency_cm-1": 118, "symmetry": "A2", "area_percent_of_strongest": null, "kinetic_energy_and_motion": "Ga 54%, Cu 31%, O 15%"}, {"frequency_cm-1": 124, "symmetry": "A1", "area_percent_of_strongest": null, "kinetic_energy_and_motion": "Cu 42%, Ga 42%, O 16%"}, {"frequency_cm-1": 152, "symmetry": "B2", "area_percent_of_strongest": null, "kinetic_energy_and_motion": "Ga 46%, Cu 29%, O 26%"}, {"frequency_cm-1": 160, "symmetry": "A2", "area_percent_of_strongest": null, "kinetic_energy_and_motion": "O 56%, Ga 40%"}, {"frequency_cm-1": 184, "symmetry": "B1", "area_percent_of_strongest": null, "kinetic_energy_and_motion": "Ga 45%, O 39%, Cu 16%"}, {"frequency_cm-1": 189, "symmetry": "A1", "area_percent_of_strongest": null, "kinetic_energy_and_motion": "O 68%, Ga 31%"}, {"frequency_cm-1": 195, "symmetry": "B2", "area_percent_of_strongest": null, "kinetic_energy_and_motion": "O 51%, Ga 37%"}, {"frequency_cm-1": 201, "symmetry": "B1", "area_percent_of_strongest": null, "kinetic_energy_and_motion": "O 62%, Ga 35%"}, {"frequency_cm-1": 226, "symmetry": "A2", "area_percent_of_strongest": null, "kinetic_energy_and_motion": "Ga 49%, O 46%"}, {"frequency_cm-1": 234, "symmetry": "B2", "area_percent_of_strongest": null, "kinetic_energy_and_motion": "Ga 60%, O 39%"}, {"frequency_cm-1": 236, "symmetry": "A1", "area_percent_of_strongest": null, "kinetic_energy_and_motion": "O 67%, Ga 32%"}, {"frequency_cm-1": 291, "symmetry": "A2", "area_percent_of_strongest": null, "kinetic_energy_and_motion": "O 61%, Ga 27%"}, {"frequency_cm-1": 300, "symmetry": "B1", "area_percent_of_strongest": null, "kinetic_energy_and_motion": "Ga 57%, O 30%"}, {"frequency_cm-1": 320, "symmetry": "B2", "area_percent_of_strongest": null, "kinetic_energy_and_motion": "O 49%, Ga 36%"}, {"frequency_cm-1": 324, "symmetry": "A2", "area_percent_of_strongest": null, "kinetic_energy_and_motion": "O 43%, Ga 43%"}, {"frequency_cm-1": 330, "symmetry": "A1", "area_percent_of_strongest": null, "kinetic_energy_and_motion": "O 43%, Ga 35%, Cu 22%; stretches Cu–O"}, {"frequency_cm-1": 333, "symmetry": "B1", "area_percent_of_strongest": null, "kinetic_energy_and_motion": "O 66%, Ga 18%, Cu 15%; stretches Cu–O"}, {"frequency_cm-1": 342, "symmetry": "B2", "area_percent_of_strongest": null, "kinetic_energy_and_motion": "O 54%, Ga 35%; stretches Cu–O"}, {"frequency_cm-1": 463, "symmetry": "B1", "area_percent_of_strongest": null, "kinetic_energy_and_motion": "O 84%; stretches Cu–O and Ga–O"}, {"frequency_cm-1": 481, "symmetry": "A2", "area_percent_of_strongest": null, "kinetic_energy_and_motion": "O 86%; stretches Cu–O and Ga–O"}, {"frequency_cm-1": 494, "symmetry": "A1", "area_percent_of_strongest": null, "kinetic_energy_and_motion": "O 85%; stretches Cu–O and Ga–O"}, {"frequency_cm-1": 500, "symmetry": "B2", "area_percent_of_strongest": null, "kinetic_energy_and_motion": "O 83%; stretches Cu–O and Ga–O"}, {"frequency_cm-1": 500, "symmetry": "A1", "area_percent_of_strongest": null, "kinetic_energy_and_motion": "O 90%; stretches Cu–O and Ga–O"}, {"frequency_cm-1": 524, "symmetry": "B2", "area_percent_of_strongest": null, "kinetic_energy_and_motion": "O 87%; stretches Cu–O and Ga–O"}, {"frequency_cm-1": 539, "symmetry": "A2", "area_percent_of_strongest": null, "kinetic_energy_and_motion": "O 85%; stretches Cu–O and Ga–O"}, {"frequency_cm-1": 551, "symmetry": "B1", "area_percent_of_strongest": null, "kinetic_energy_and_motion": "O 85%; stretches Ga–O and Cu–O"}, {"frequency_cm-1": 646, "symmetry": "A1", "area_percent_of_strongest": null, "kinetic_energy_and_motion": "O 89%; stretches Ga–O"}, {"frequency_cm-1": 647, "symmetry": "B2", "area_percent_of_strongest": null, "kinetic_energy_and_motion": "O 89%; stretches Ga–O"}, {"frequency_cm-1": 647, "symmetry": "B1", "area_percent_of_strongest": null, "kinetic_energy_and_motion": "O 89%; stretches Ga–O"}, {"frequency_cm-1": 658, "symmetry": "A2", "area_percent_of_strongest": null, "kinetic_energy_and_motion": "O 89%; stretches Ga–O"}, {"frequency_cm-1": 665, "symmetry": "A1", "area_percent_of_strongest": null, "kinetic_energy_and_motion": "O 90%; stretches Ga–O"}, {"frequency_cm-1": 692, "symmetry": "A2", "area_percent_of_strongest": null, "kinetic_energy_and_motion": "O 94%; stretches Ga–O"}, {"frequency_cm-1": 696, "symmetry": "B1", "area_percent_of_strongest": null, "kinetic_energy_and_motion": "O 93%; stretches Ga–O"}, {"frequency_cm-1": 702, "symmetry": "B2", "area_percent_of_strongest": null, "kinetic_energy_and_motion": "O 100%; stretches Ga–O"}], "optical_modes_by_where_symmetry_allows_them": {"Raman": "12A2", "Raman and infrared": "11A1 + 11B1 + 11B2"}, "mean_electronic_permittivity": 5.69}, "structure": {"cell": {"a": 5.5, "b": 6.618, "c": 5.236}, "sites": [["Cu", "4a", 0.0133, 0.1201, 0], ["Ga", "4a", 0.0799, 0.6229, -0.0384], ["O", "4a", 0.0584, 0.6032, 0.6083], ["O", "4a", 0.1001, 0.1548, 0.5669]], "relaxed_in": "r²SCAN", "starting_structure": "a calculated one from the Materials Project"}, "ground_state": {"method": "r²SCAN", "program": "dft", "energy_above_hull_meV_per_atom": 174, "magnetic_order": "none"}, "notes_on_the_results": {"notes": ["In r²SCAN the least direct gap is only 0.65 eV, under our limit of 0.7 eV, below which a response of third order depends strongly on the gap, and may not be converged. So the lines' areas are unsettled, and nothing that rests on them counts as a value.", "Its lines under 50 cm⁻¹ aren't counted among the strongest, in the shares or in the efficiencies. They lie close to the laser's own line, and their areas go nearly as the inverse square of an unsure frequency. As calculated, and in percent of the strongest line above 50 cm⁻¹, the area is under 1 at 46 cm⁻¹.", "By the unsettled areas, the line of largest area above 50 cm⁻¹, at 55 cm⁻¹ and of symmetry A1, has an efficiency of 25750 × 10⁻⁹ per cm and steradian, and 40% of the area of all the transverse lines above 50 cm⁻¹. Together, they have 65185 × 10⁻⁹ per cm and steradian.", "A spectrum might not resolve the strongest and the line at 53.7 cm⁻¹. As one line, they would have an efficiency of 33363 × 10⁻⁹ per cm and steradian, but only vibrations that symmetry makes equal count as one line here.", "In the vibration at 55 cm⁻¹, with the largest move of an atom taken as 0.1 Å, the first-order changes of length include −0.03 to +0.09 Å for Cu–O (1.96 to 2.33 Å long, and changing most at 2.33).", "With a least direct gap of only 0.65 eV in r²SCAN, the Raman strengths are rough, and in our test a gap of 1.2 eV gave ZnO the wrong strongest line. They grow fast as a gap narrows, so any error in the gap shows in them, and a laser of 2.33 eV that is near the real gap, or above it, gives other strengths, by resonance.", "Polar modes are given at their transverse frequencies, with only the Raman area that is scattered within about 15 cm⁻¹ of those. Their longitudinal and oblique waves scatter at other frequencies, up to 711 cm⁻¹, and are left out of the lines, the total and the shares.", "The remaining notes are on the crystal's structure and ground state.", "The crystal lies 174 meV per atom above another structure of this formula, one from the Materials Project in space group R-3m."]}, "run_times": {"this_property": ["r²SCAN DFPT Γ-point phonons, permittivity and Born charges with their ground state (16 atoms, 200 k-points, further k-points of its own for the field's response): 18 min on 4 vCPUs (Intel Xeon Platinum 8488C).", "r²SCAN DFPT Raman tensors and χ⁽²⁾ with their ground state (16 atoms, 80 k-points, 567-point k-mesh for the density and further k-points of its own for the field's response): 10 min on 16 vCPUs (AMD EPYC).", "Together these used 3.9 vCPU-hours."]}}